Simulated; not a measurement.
{"material": "amorphous Sb₄₀Se₆₀", "family": "selector and phase-change alloys", "design": {"base": "Se", "second": "Sb", "second_percent": 40, "third": null, "third_percent": 0, "fourth": null, "fourth_percent": 0}, "nominal_atomic_percent": {"Sb": 40.0, "Se": 60.0}, "method": "One cell of this glass, which learned potentials quenched from the melt and DFT then relaxed. One cell's values scatter about the glass's. The melts were cooled under a load, which was chosen to bring six trial glasses near their measured densities. So fast a quench leaves more disorder than a real glass has, and the composition may really crystallise or unmix. VASP then calculated the cells in r²SCAN+rVV10 at one k-point, without spin. A cell counts as relaxed if no force is over 0.15 eV/Å. A learned potential proposes how the ions follow a strain or a field, and directions in which it slides are pinned. That can leave one cell's modulus a fifth too high. The moduli are Voigt's averages, an upper bound. Neighbours are counted within 0.4 Å of the sum of their covalent radii but not across four-membered rings, and their means are over the atoms. The mean bond length averages each kind of bond's median. The formation energy is from the elements' crystals and molecules, whose runs had their own cutoff and k-meshes, with no correction. The electrons' responses are plain r²SCAN's. The spectrum is of independent electrons on a finer mesh, with the empty bands raised by HSE06's shift. Tauc's line is fitted where α is 100,000 to 400,000 per cm. The index is at 1550 nm, from that spectrum alone. The index leaves out the defects' absorption, below the Tauc gap or under 0.25 eV in r²SCAN. A nearly gapless cell's index can be a fifth from the others'.", "check_against_measurements": {"summary": "Against measurements on chalcogenide films and glasses, this method's mean error, and its root-mean-square error in a change, were: density 3% low and 4% (32 cases, and 1 with no value); Young's modulus 14% low and 20% (32 cases); index 7% high and 11% (18 cases); dielectric constant κ 4% high and 24% (8 cases, and 2 with no value); Tauc gap 22% low and 29% (27 cases). Over amorphous materials of all sorts, they were 1% high and 2% for 50 bond lengths, and 1% high and 13% for 53 coordination numbers. Between like materials the Tauc gap did no better than predicting no change. There were too few cases to judge dielectric constant κ. No formation energy or thermal conductivity was compared.", "properties": {"density": {"bar": "met", "least_change_taken_as_resolved": "10%"}, "Young's modulus": {"bar": "missed, with an error in a change of 20%, against a bar of 13% and 44% for predicting no change", "least_change_taken_as_resolved": "22%"}, "refractive index": {"bar": "missed, with an error in a change of 11%, against a bar of 3.5% and 22% for predicting no change", "least_change_taken_as_resolved": "13%"}, "mean bond length": {"bar": "missed, with an error in a change of 2.7% among films, against a bar of 2% and 22% for predicting no change", "least_change_taken_as_resolved": "4%"}, "mean coordination number": {"bar": "missed, with an error in a change of 13% (15% among films), against a bar of 10% and 69% for predicting no change", "least_change_taken_as_resolved": "17%"}}, "failed": {"Tauc gap, between like materials": "an error in a change of 29%, against a bar of 9% and 24% for predicting no change"}}, "atoms_in_the_cell": {"Sb": 40, "Se": 60}, "density_g_per_cm3": 5.237, "youngs_modulus_gpa": 19.638, "mean_coordination": 2.46, "mean_bond_length_angstrom": 2.644, "formation_energy_ev_per_atom": -0.183, "bulk_modulus_gpa": 16.391, "shear_modulus_gpa": 7.551, "failures": [], "structure_from_the_learned_potential": {"cubic_cell_side_angstrom": 14.423, "positions_angstrom": {"Sb": [[14.032, 5.459, 2.361], [1.54, 2.411, 12.266], [1.88, 8.78, 0.735], [9.917, 12.857, 6.046], [10.855, 4.225, 4.843], [12.472, 2.892, 0.123], [7.537, 1.925, 5.41], [13.032, 1.614, 7.223], [1.727, 0.346, 5.658], [11.565, 10.103, 14.297], [9.654, 6.598, 13.574], [3.862, 12.416, 0.199], [0.99, 8.611, 4.171], [10.086, 14.117, 1.267], [9.355, 1.822, 10.182], [7.04, 3.454, 13.264], [14.042, 13.613, 13.406], [4.419, 4.453, 3.639], [4.673, 12.32, 7.375], [4.313, 1.618, 1.293], [13.275, 1.62, 3.449], [0.966, 10.965, 7.723], [3.564, 3.497, 7.274], [9.312, 12.57, 10.594], [4.91, 6.247, 14.194], [3.883, 6.964, 8.518], [5.779, 0.172, 10.553], [4.712, 8.852, 3.357], [10.662, 9.113, 8.055], [13.382, 12.502, 9.887], [8.221, 5.986, 6.968], [7.987, 9.895, 1.302], [6.739, 13.612, 2.704], [0.074, 5.605, 7.932], [7.896, 9.355, 4.972], [2.0, 10.628, 11.659], [6.801, 9.056, 9.609], [11.235, 4.675, 9.71], [11.79, 9.947, 4.29], [14.319, 6.315, 12.706]], "Se": [[14.11, 10.662, 3.267], [7.277, 1.785, 2.779], [4.164, 14.031, 2.99], [6.258, 13.481, 0.041], [0.854, 8.554, 6.779], [9.532, 11.822, 14.132], [7.52, 10.155, 11.89], [6.994, 4.96, 0.934], [0.867, 10.953, 14.079], [2.655, 12.312, 5.591], [6.335, 7.804, 6.348], [8.246, 5.192, 11.723], [8.499, 0.122, 12.053], [3.313, 10.532, 8.847], [4.556, 9.844, 0.904], [0.83, 0.574, 8.102], [10.246, 8.635, 1.686], [11.071, 8.463, 12.294], [5.873, 10.955, 4.439], [1.12, 4.349, 13.947], [12.263, 11.086, 6.583], [13.449, 1.482, 12.173], [10.044, 11.832, 3.605], [3.368, 6.315, 1.902], [6.842, 12.436, 9.609], [12.603, 13.758, 1.403], [6.963, 7.723, 2.714], [10.108, 1.926, 14.241], [1.239, 13.142, 11.02], [13.441, 6.931, 4.397], [3.973, 0.071, 8.598], [12.607, 6.878, 9.208], [7.48, 8.419, 13.519], [2.906, 5.408, 5.538], [2.431, 7.714, 12.904], [10.181, 3.596, 7.55], [8.858, 7.45, 9.451], [13.686, 7.433, 0.611], [7.31, 13.755, 5.78], [4.495, 4.024, 12.853], [7.062, 1.921, 9.056], [11.561, 4.755, 2.068], [4.884, 2.132, 5.472], [12.059, 12.409, 12.138], [14.123, 3.21, 5.476], [2.278, 0.715, 14.152], [8.399, 4.895, 4.385], [10.438, 14.254, 8.88], [8.656, 10.841, 7.294], [13.578, 3.399, 9.281], [13.867, 9.971, 9.817], [5.06, 7.558, 10.759], [10.765, 1.627, 4.167], [13.78, 13.941, 4.873], [5.401, 4.82, 8.484], [11.93, 4.79, 12.819], [1.896, 5.735, 9.79], [10.257, 7.447, 6.046], [2.563, 2.9, 2.715], [4.322, 11.667, 12.22]]}}, "structure_relaxed_by_dft": {"cubic_cell_side_angstrom": 14.497, "positions_angstrom": {"Sb": [[13.965, 5.458, 2.546], [1.527, 2.344, 12.555], [1.886, 8.776, 0.686], [9.768, 12.983, 5.968], [10.735, 4.19, 5.127], [12.436, 2.936, 0.351], [7.817, 2.256, 5.283], [13.019, 1.792, 7.22], [1.651, 0.46, 5.771], [11.629, 9.835, 14.285], [9.842, 6.277, 13.627], [4.003, 12.37, 0.219], [0.845, 8.587, 4.097], [10.147, 14.428, 1.547], [9.509, 1.933, 10.316], [6.991, 3.4, 13.421], [14.038, 13.6, 13.527], [4.613, 4.481, 3.638], [4.727, 12.542, 7.454], [4.364, 1.571, 1.229], [13.398, 1.31, 3.332], [0.975, 10.95, 7.706], [3.732, 3.571, 7.247], [9.394, 12.714, 10.428], [4.97, 6.31, 14.24], [3.915, 7.049, 8.643], [5.924, 0.286, 10.697], [4.646, 8.84, 3.28], [10.618, 9.291, 7.987], [13.522, 12.656, 9.953], [8.036, 6.216, 7.172], [8.167, 9.983, 1.099], [6.772, 13.587, 2.879], [0.259, 5.601, 7.815], [7.781, 9.43, 4.96], [2.085, 10.734, 11.682], [6.756, 9.177, 9.709], [11.438, 5.216, 9.681], [11.718, 9.911, 4.25], [14.341, 6.197, 12.861]], "Se": [[14.102, 10.698, 3.299], [7.428, 1.714, 2.722], [4.21, 14.144, 3.016], [6.411, 13.361, 0.139], [1.381, 8.602, 6.669], [9.717, 11.599, 14.158], [7.692, 10.167, 11.933], [6.996, 4.96, 0.981], [0.966, 10.989, 14.132], [2.696, 12.571, 5.719], [6.188, 8.008, 6.51], [8.312, 5.034, 11.821], [8.661, 0.088, 12.082], [3.316, 10.694, 8.902], [4.562, 9.735, 0.776], [0.812, 0.899, 8.199], [10.264, 8.512, 1.658], [11.204, 8.087, 12.29], [5.732, 11.021, 4.386], [1.005, 4.279, 14.239], [12.297, 10.889, 6.603], [13.539, 1.448, 12.372], [9.867, 11.75, 3.599], [3.48, 6.372, 1.919], [6.862, 12.602, 9.663], [12.626, 13.551, 1.369], [6.97, 7.748, 2.887], [10.127, 1.947, 14.383], [1.307, 13.219, 11.089], [13.281, 7.019, 4.498], [4.052, 0.196, 8.736], [12.854, 7.159, 8.658], [7.629, 8.375, 13.496], [3.022, 5.438, 5.492], [2.382, 7.575, 12.981], [10.236, 3.77, 7.736], [8.718, 7.448, 9.517], [13.74, 7.366, 0.661], [7.329, 13.92, 5.825], [4.528, 4.112, 12.846], [7.198, 2.024, 9.2], [11.528, 4.799, 2.134], [5.09, 2.225, 5.498], [12.12, 12.423, 12.169], [14.006, 3.229, 5.266], [2.195, 0.639, 14.439], [8.29, 4.846, 4.438], [10.481, 14.484, 8.809], [8.642, 11.012, 7.385], [13.6, 3.654, 9.299], [14.004, 10.116, 9.84], [4.992, 7.724, 10.898], [10.822, 1.357, 3.746], [13.752, 13.99, 5.187], [5.488, 4.922, 8.605], [11.963, 4.575, 12.822], [1.93, 5.748, 9.818], [10.1, 7.584, 6.023], [2.728, 2.995, 2.643], [4.42, 11.792, 12.242]]}}, "run_times": ["melt and quench on a learned NEP in LAMMPS, and an anneal on PET-MAD-S 1.6, 6 runs (100 atoms): 774 to 1,370 s each on 4 vCPUs (AMD EPYC, Intel Xeon).", "r²SCAN+rVV10 relaxation in VASP, 6 runs (100 atoms): 333 to 1,267 s each on 16 vCPUs (AMD EPYC, Intel Xeon).", "r²SCAN response to a field in VASP, 3 runs (100 atoms): 1,428 to 6,536 s each on 16 vCPUs (AMD EPYC, Intel Xeon).", "r²SCAN+rVV10 force constants in VASP, 3 runs (100 atoms): 419 to 495 s each on 16 vCPUs (AMD EPYC, Intel Xeon).", "r²SCAN+rVV10 elastic constants in VASP, 6 runs (100 atoms): 641 to 1,276 s each on 16 vCPUs (AMD EPYC, Intel Xeon).", "HSE06 levels in VASP, 4 runs (100 atoms): 137 to 197 s each on 16 vCPUs (AMD EPYC, Intel Xeon).", "r²SCAN optical spectrum in VASP, 4 runs (100 atoms): 421 to 654 s each on 16 vCPUs (AMD EPYC, Intel Xeon).", "r²SCAN response to a field in VASP, with no result: 73 s on 16 vCPUs (Intel Xeon)."]}